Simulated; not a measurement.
{"formula": "Cu3Ag", "space_group": "Cmcm", "property": "relaxed structure and formation energy", "method": {"name": "r²SCAN", "program": "dft", "known_error": "On alloys and other crystals with few anions or none in our tests, it missed measured formation enthalpies by 0.05 eV per atom and volumes by 1.5% on average. Its competing phases and elements may have used any of our builds. Put on one zero, their energies agreed within 0.13 meV per atom in nine of ten, but about one magnetic run in fifty ended in another state."}, "notes": ["A learned potential took the relaxation's first steps, and DFT finished it. No distortion of lower symmetry was looked for, except any that an order of spins or orbitals brings, so the crystal may be unstable against one.", "The hull is built from a list of measured and predicted phases of these elements, in the same method. Most of those were relaxed by a learned potential and then loosely by DFT, which in a few left the potential's cell as it was.", "In our tests the cohesive energies of 22 transition metals missed by 0.4 eV per atom on average, and a compound carries its elements' errors in proportion.", "The states at the Fermi level are averaged over about 0.1 eV.", "A label such as Cu1 counts that element's sites, in the structure's order.", "The formation energy is relative to fcc Cu and fcc Ag."], "values": {"formation_energy_eV_per_atom": 0.096, "energy_above_hull_meV_per_atom": 96, "cohesive_energy_eV_per_atom": 3.54, "band_gap_eV": 0.0, "states_at_fermi_level_per_eV_per_atom": 0.3, "unenhanced_sommerfeld_coefficient_mJ_per_K2_per_mol_of_atoms": 0.7, "density_g_per_cm3": 9.56, "volume_Å3_per_atom": 12.96, "magnetic_order": "none", "dimensions_of_bonding": 3, "is_polar": false, "nearest_neighbours_Å": {"Cu–Cu": 2.5, "Cu–Ag": 2.6}, "neighbours": {"Cu1": "10 Cu at 2.50 to 2.80 Å and 2 Ag at 2.64 Å [cuboctahedron]", "Cu2": "8 Cu at 2.55 to 2.80 Å and 4 Ag (1 at 2.60, 2 at 2.65 and 1 at 2.76 Å) [cuboctahedron]", "Ag": "10 Cu at 2.60 to 2.76 Å and 2 Ag at 2.74 Å [cuboctahedron]"}, "lowest_mixture_of_other_formulas": [{"formula": "Cu", "share_of_atoms": 0.75}, {"formula": "Ag", "share_of_atoms": 0.25}], "energy_above_that_mixture_meV_per_atom": 96}, "structure": {"cell": {"a": 7.515, "b": 7.638, "c": 3.612}, "sites": [["Cu", "4c", 0, 0.1136, 0.25], ["Cu", "8g", 0.2415, 0.8782, 0.25], ["Ag", "4c", 0, 0.6346, 0.25]], "relaxed_in": "r²SCAN", "before_relaxation": {"source": "a calculated one from the Open Quantum Materials Database", "space_group": "Cmcm", "cell": {"a": 7.579, "b": 7.659, "c": 3.707}, "sites": [["Cu", "4c", 0, 0.1141, 0.25], ["Cu", "8g", 0.2427, 0.8779, 0.25], ["Ag", "4c", 0, 0.6343, 0.25]]}}, "notes_on_the_results": {"notes": ["Another structure of this formula, one from OQMD in space group P4/nmm, lies 38 meV per atom below the crystal. That structure has a formation energy of 0.058 eV per atom and 12.9 Å³ per atom, and is listed with 8 atoms in its primitive cell. On its own mesh of k-points, that structure's gap is zero in r²SCAN.", "No lower state came from starting with parallel spins.", "Its electrons could fill whole bands, but these overlap the next by at least 1.42 eV."]}, "run_times": {"relaxation_and_ground_state": ["The learned potential PET-MAD, first guess at the structure, which DFT may not use (8 atoms): 13 s on 4 vCPUs (AMD EPYC).", "r²SCAN single point, 5 runs (8 atoms): from 6 s (300 k-points, light settings) to 17 s (300 k-points, spin-polarised, light settings) on 4 vCPUs, summing to 54 s.", "r²SCAN relaxation, 2 runs (8 atoms): 7 s (900 k-points, 5 steps) and 13 s (350 k-points, 10 steps) on 16 vCPUs.", "r²SCAN single point with band energies (8 atoms, 448 k-points, bands at 317 k-points): 18 s on 16 vCPUs (Intel Xeon).", "Together these used 15 vCPU-minutes."]}}